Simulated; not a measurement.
{"formula": "CuInZrTe3", "space_group": "Cmcm", "property": "orbital make-up of the electronic states", "method": {"name": "r²SCAN+rVV10, with Löwdin's projections of the states", "program": "our DFT code", "known_error": "In our tests on 61 crystals, our DFT code and VASP agreed within 0.05 eV on a centre and 1 point on a share nine times in ten, but another choice of orbitals often changes a share by 10 to 60% of itself, and typically moves a centre by 0.1 eV, or by 0.3 for an early metal's d and 0.7 for a metal's p."}, "notes": ["Our DFT code projects the states on free atoms' orbitals, made orthogonal by Löwdin's method, and our own script averages over energy, so counts and shares are approximate.", "A shell's centre is the mean energy of the middle 80% of its filled states, over all its element's atoms, and its marks are the means around their 10% and 90% points. Its count includes its share of the bonds, so a formally empty shell has one too.", "Energies are from the Fermi level, and states are counted down to −12 eV, or −17 for In 5s, In 5p, Zr 4d, Te 5s and Te 5p. A shell may have gaps between its marks, so its centre is a mean and needn't be a level. Weight in a distant band can pull a mark far out, and the centre too.", "Densities of states are of both spins, and are converged to about 5%, except beside narrow peaks and in dips. Those at the Fermi level are averaged over about 0.1 eV, so beside a steep edge they take in its tail.", "The rest of the states lies in shells that aren't named, such as most elements' outer s, or in no orbital, as between the atoms. Most metals' empty p shells aren't projected on, so their neighbours' counts and shares take in part of that weight.", "These states are calculated without spin–orbit coupling, which would split In 5p and Te 5p.", "The remaining notes are on the crystal's structure and ground state.", "r²SCAN+rVV10 puts Cu's and Ag's filled d levels too high, so such a compound's gap is typically 0.6 to 1.1 eV too narrow, and can close."], "values": {"filled_shells": {"Cu 3d": {"electrons_per_atom": 9.8, "centre_eV": -3.03, "lower_mark_eV": -4.0, "upper_mark_eV": -1.7}, "In 5s": {"electrons_per_atom": 1.8, "centre_eV": -4.01, "lower_mark_eV": -6.6, "upper_mark_eV": -1.0}, "In 5p": {"electrons_per_atom": 1.2, "centre_eV": null, "lower_mark_eV": null, "upper_mark_eV": -1.7}, "Zr 4d": {"electrons_per_atom": 2.9, "centre_eV": -3.03, "lower_mark_eV": null, "upper_mark_eV": -1.0}, "Te 5s": {"electrons_per_atom": 1.7, "centre_eV": -11.7, "lower_mark_eV": -12.4, "upper_mark_eV": -8.5}, "Te 5p": {"electrons_per_atom": 4.5, "centre_eV": -3.27, "lower_mark_eV": -5.5, "upper_mark_eV": -1.2}}, "states_at_the_fermi_level_per_eV_per_atom": 0.036, "mean_states_per_eV_per_atom_in_ranges_from_the_fermi_level": {"−1.5 to 0 eV": 0.41, "−0.3 to 0 eV": 0.085, "0 to 0.3 eV": 0.1, "0 to 1.5 eV": 0.55}, "shares_at_the_fermi_level_percent": {"Zr 4d": 44, "Te 5p": 35, "In 5s": 8, "Cu 3d": 5, "In 5p": 2, "Te 5s": 1, "the rest": 4}, "states_at_the_fermi_level_per_eV_per_atom_of_its_element": {"Cu 3d": 0.011, "In 5s": 0.018, "In 5p": 0.004, "Zr 4d": 0.096, "Te 5s": 0.001, "Te 5p": 0.025}}, "structure": {"cell": {"a": 4.049, "b": 14.91, "c": 10.705}, "sites": [["Cu", "4c", 0, 0.4676, 0.25], ["In", "4c", 0, 0.7549, 0.25], ["Zr", "4a", 0, 0, 0], ["Te", "4c", 0, 0.077, 0.25], ["Te", "8f", 0, 0.3638, 0.0563]], "relaxed_in": "r²SCAN+rVV10", "starting_structure": "a calculated one from the Open Quantum Materials Database"}, "ground_state": {"method": "r²SCAN+rVV10", "program": "our DFT code", "energy_above_hull_meV_per_atom": 50, "magnetic_order": "none"}, "notes_on_the_results": {"notes": ["Part of In 5p lies far down, among the s bands, which pull its lower mark down to −11.9 eV, and can pull its centre too, which comes out at −5.36 eV, so neither is given as a value.", "Part of Zr 4d lies far down, among the s bands, which pull its lower mark down to −7.8 eV, so that isn't given as a value.", "Within 1.5 eV of the Fermi level the density of states, per eV and atom and averaged over about 0.1 eV, is highest (0.91) at +0.90 eV. Within 1.5 eV of the Fermi level it is lowest (0.032) at −0.05 eV.", "The remaining notes are on the crystal's structure and ground state.", "Spin–orbit coupling takes the ground state's density of states at the Fermi level from 0.04 to 0.07 per eV per atom."]}, "run_times": {"this_property": ["Our DFT code, r²SCAN+rVV10 single point with density of states (12 atoms, 324 k-points, 1,734-point k-mesh for the density of states): 70 s on 16 vCPUs (AMD EPYC)."]}}